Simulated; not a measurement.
{"formula": "Sr4GeTe5", "space_group": "I4", "property": "Pockels effect", "method": {"name": "r²SCAN perturbation theory for χ⁽²⁾, the Raman tensors and the Born charges, and r²SCAN+rVV10 finite displacements for the vibrations at Γ, in a clamped cell at 0 K and at low optical frequency", "program": "The DFT code, with our own scripts for combining those by Veithen, Gonze and Ghosez's formula", "known_error": "In our tests on ten bulk crystals with gaps over 1.5 eV in r²SCAN, a main entry was typically 16% from the measured one and 0.6 to 1.3 times it, but three or four times off against films of AlN and GaN, and other entries were rougher."}, "notes": ["r is in Voigt's notation, with x, y and z along a, b and c. Symmetry gives the entries that aren't listed, and all change sign in the inverted crystal.", "Each largest value is over all polarisations of the light and directions of the field. The field's sense, which isn't given, is the one that makes r positive, and its parts' signs follow that.", "A field E changes the refractive index n by −n³rE/2.", "The values leave out spin–orbit coupling.", "The remaining notes are on the crystal's structure and ground state.", "The gap in r²SCAN+rVV10 is typically 20 to 30% too narrow, by our tests.", "With spin–orbit coupling a gap in r²SCAN+rVV10 is usually too narrow, so it needn't be nearer the real one than the gap without."], "values": {"largest_r_pm_per_V": 12.1, "largest_n3r_pm_per_V": 204, "largest_n3r_over_the_permittivity_along_the_field_pm_per_V": 9.39, "of_the_largest_r": {"light_polarised": "at θ = 43° from z, at any φ", "field": "at θ = 71° from z and at the light's φ plus 6°", "electrons_part_pm_per_V": 1.78, "ions_part_pm_per_V": 10.3, "clamped_permittivity_along_the_field": 38.5, "vibrations_that_give_most": [{"frequency_cm-1": 39, "part_pm_per_V": 9.03, "kinetic_energy": "60% on Ge and 33% on Te"}]}, "of_the_largest_n3r_over_the_permittivity": {"light_polarised": "at θ = 28° from z, at any φ", "field": "at θ = 13° from z and at the light's φ plus 6°", "refractive_index": 2.532, "r_pm_per_V": 7.18, "electrons_part_pm_per_V": 2.99, "ions_part_pm_per_V": 4.19, "clamped_permittivity_along_the_field": 12.4, "vibrations_that_give_most": [{"frequency_cm-1": 157, "part_pm_per_V": 2.49, "kinetic_energy": "66% on Ge and 27% on Te"}, {"frequency_cm-1": 39, "part_pm_per_V": 1.78, "kinetic_energy": "60% on Ge and 33% on Te"}]}, "r_pm_per_V": {"r51": -11.4, "r33": -6.22, "r13": -1.44, "r41": 1.13}, "electrons_parts_pm_per_V": {"r51": -1.1, "r33": -3.37, "r13": -0.99, "r41": 0.0}, "ions_parts_pm_per_V": {"r51": -10.3, "r33": -2.85, "r13": -0.46, "r41": 1.13}, "refractive_indices_for_light_polarised": {"across c": 2.642, "along c": 2.504}}, "structure": {"cell": {"a": 10.361, "c": 6.616}, "sites": [["Sr", "8c", 0.0971, 0.301, 0], ["Ge", "2a", 0, 0, 0.4568], ["Te", "2a", 0, 0, 0.0395], ["Te", "8c", 0.0957, 0.2864, 0.4991]], "relaxed_in": "r²SCAN+rVV10", "starting_structure": "a calculated one from the Alexandria database"}, "ground_state": {"method": "r²SCAN+rVV10", "program": "dft", "energy_above_hull_meV_per_atom": 57, "magnetic_order": "none"}, "notes_on_the_results": {"notes": ["The electrons' response keeps r²SCAN's own gap, which is about 2.3 eV on its k-mesh, though a mesh can miss the band edges. The cell is clamped, as above its acoustic resonances, so the part that a piezoelectric strain adds is left out.", "The product n³r is largest for about the same light and field as r."]}, "run_times": {"this_property": ["r²SCAN DFPT Raman tensors and χ⁽²⁾ with their ground state (10 atoms, 4×4×4 k-mesh, 6×6×6 k-mesh for the density and further k-points of its own for the field's response): 3.5 min on 16 vCPUs (AMD EPYC).", "r²SCAN+rVV10 finite-difference Γ-point phonons with their ground state (10 atoms, 45 k-points): 50 s on 16 vCPUs (AMD EPYC).", "r²SCAN DFPT permittivity and Born charges with their ground state (10 atoms, 45 k-points, 6×6×6 k-mesh for the density and further k-points of its own for the field's response): 51 s on 16 vCPUs (AMD EPYC).", "Together these used 83 vCPU-minutes."]}}